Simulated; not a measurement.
{"formula": "Al2Ge2O7", "space_group": "C2/m", "property": "dielectric response", "method": {"name": "r²SCAN perturbation theory, at 0 K", "program": "dft", "known_error": "In our tests against measurements, in r²SCAN, electronic permittivities of main-group and closed-shell compounds were typically 4% too high (65 crystals)."}, "notes": ["The indices and the reflectance, at normal incidence, hold well below the gap and above the vibrations, and the polarisability is by Clausius and Mossotti's relation. A single permittivity is a mean over directions, and the single index and the reflectance follow from the mean electronic permittivity. The principal indices are listed lowest first, and the birefringence is their spread.", "Tensors have x along a and y in the plane of a and b, and a Born tensor is that of the atom at its site's listed position, with a row for each direction of the field. An element's sites are numbered in the structure's order.", "The listed frequencies are harmonic, at Γ and transverse, with each degenerate set given once, and a negative one is imaginary. Stability away from Γ wasn't calculated.", "The remaining notes are on the crystal's structure and ground state.", "The gap in r²SCAN is typically 20 to 30% too narrow, by our tests."], "caution": "Some of these results are doubtful; see the notes after them.", "values": {"static_permittivity": null, "electronic_permittivity": 3.18, "ionic_permittivity": null, "refractive_index": 1.78, "principal_refractive_indices": [1.763, 1.773, 1.81], "birefringence": 0.047, "reflectance_below_the_gap": 0.079, "electronic_polarisability_Å3_per_formula_unit": 11.8, "static_permittivity_tensor": null, "electronic_permittivity_tensor": [[3.21, 0, -0.07], [0, 3.11, 0], [-0.07, 0, 3.21]], "born_charges_e": [{"site": "Al", "mean": 3.15, "tensor": [[3.17, 0, -0.13], [0, 3.14, 0], [-0.02, 0, 3.15]]}, {"site": "Ge", "mean": 3.61, "tensor": [[4.25, 0, -0.21], [0, 3.23, 0], [-0.22, 0, 3.36]]}, {"site": "O1", "mean": -1.95, "tensor": [[-3.17, 0, 0.62], [0, -1.24, 0], [0.7, 0, -1.43]]}, {"site": "O2", "mean": -2.04, "tensor": [[-1.98, 0, -0.12], [0, -1.72, 0], [-0.15, 0, -2.42]]}, {"site": "O3", "mean": -1.88, "tensor": [[-1.93, 0.23, 0.08], [0.22, -2.02, 0.57], [0.02, 0.52, -1.69]]}], "infrared_active_frequencies_cm-1": [-85, -43, 179, 282, 284, 337, 391, 402, 439, 506, 570, 647, 786, 786, 1138], "permittivity_that_each_adds": null, "other_optical_frequencies_cm-1": [135, 253, 262, 280, 331, 336, 354, 384, 472, 508, 551, 554, 768, 905, 910], "highest_polar_longitudinal_frequency_cm-1": 1192}, "structure": {"cell": {"a": 5.969, "b": 8.294, "c": 4.853, "beta": 102.15}, "sites": [["Al", "4g", 0, 0.3116, 0], ["Ge", "4i", 0.25, 0, 0.39], ["O", "2c", 0, 0, 0.5], ["O", "4i", 0.43, 0, 0.7416], ["O", "8j", 0.2336, 0.1797, 0.1958]], "relaxed_in": "r²SCAN", "starting_structure": "a calculated one from the Open Quantum Materials Database"}, "ground_state": {"method": "r²SCAN", "program": "dft", "energy_above_hull_meV_per_atom": 123, "magnetic_order": "none"}, "notes_on_the_results": {"notes": ["The static permittivity is too unsure to count as a result. A vibration at Γ is imaginary, at 85i cm⁻¹, so in r²SCAN the crystal would distort, unless zero-point motion or heat holds it. The ions' response holds only at a minimum. Moving the atoms along the vibration at 85i cm⁻¹ would lower the space group to C2. From the electrons and the real vibrations alone, the static permittivity would be 7.53 along b, and from 7.35 to 14.3 in the plane of a and c, with a mean of 9.71. That leaves out a polar vibration that came out imaginary or at zero, so a real crystal's value may be far higher for a field along that vibration's dipole.", "The lowest optical vibration's kinetic energy is 98% O, and the highest one's 94% O.", "By site, the lowest vibration's kinetic energy is 80% O1 and 13% O3.", "The structure's symmetry forbids piezoelectricity.", "The remaining notes are on the crystal's structure and ground state.", "Another structure of this formula, a measured one (COD 1001676) in space group C2/c, lies 95 meV per atom below the crystal."]}, "run_times": {"this_property": ["r²SCAN DFPT Γ-point phonons, permittivity and Born charges with their ground state (11 atoms, 80 k-points, further k-points of its own for the field's response): 19 s on 16 vCPUs (AMD EPYC)."]}}